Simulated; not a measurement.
{"formula": "Rh3PdIn4", "space_group": "R-3m", "property": "plasma frequency and Fermi velocity", "method": {"name": "r²SCAN", "program": "The DFT code and BoltzTraP2 26.3.1", "known_error": "In our tests on 28 metals, its plasma frequencies missed the measured ones by 13% in the median and were mostly too high, most of all in the magnets Fe and FeSn, at 1.7 and 2.6 times the measured."}, "notes": ["BoltzTraP2 interpolated the bands from 1248 irreducible k-points. The sums over the Fermi surface are at 300 K, without spin–orbit coupling. The plasma frequency is Drude's, unscreened. All electrons are taken to have one mean free path λ, which isn't calculated. Correlations that make electrons heavier are left out."], "structure": {"cell": {"a": 4.552, "c": 22.332}, "sites": [["Rh", "3a", 0, 0, 0], ["Rh", "6c", 0, 0, 0.25], ["Pd", "3b", 0, 0, 0.5], ["In", "6c", 0, 0, 0.1239], ["In", "6c", 0, 0, 0.374]], "relaxed_in": "r²SCAN", "starting_structure": "a calculated one from the Alexandria database"}, "values": {"plasma_frequency_eV": 4.95, "rms_fermi_velocity_1e5_m_per_s": 4.66, "resistivity_times_mean_free_path_1e-16_ohm_m2": 11.0, "lowest_plasma_frequency_eV": 4.68, "highest_plasma_frequency_eV": 5.08, "resistivity_times_mean_free_path_along_best_axis_1e-16_ohm_m2": 10.4, "resistivity_times_mean_free_path_along_worst_axis_1e-16_ohm_m2": 12.1}, "ground_state": {"method": "r²SCAN", "program": "dft", "energy_above_hull_meV_per_atom": 24, "magnetic_order": "none"}, "notes_on_the_results": {"notes": ["The plasma frequency is 5.08 eV in the ab plane and 4.68 along c, with a root mean square of 4.95. On their own k-mesh, these sums have 0.72 states per eV and atom at the Fermi level.", "The resistivity times λ is 10.4 × 10⁻¹⁶ Ω m² in the ab plane and 12.1 along c, with a harmonic mean of 11.0."]}, "run_times": {"this_property": ["r²SCAN single point with band energies (8 atoms, 392 k-points, bands at 58 k-points): 15 s on 4 vCPUs (Intel Xeon).", "r²SCAN single point with band energies, 6 runs (8 atoms, 392 k-points): from 10 s (bands at 169 k-points) to 22 s (bands at 1,248 k-points) on 16 vCPUs (AMD EPYC), summing to 85 s.", "BoltzTraP2, band interpolation and Boltzmann transport, 4 runs (8 atoms, 5 bands): from 11 s (58 irreducible k-points) to 24 s (1,248 irreducible k-points) on 4 vCPUs (Intel Xeon), summing to 68 s.", "Together these used 28 vCPU-minutes."]}}